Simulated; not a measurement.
{"formula": "Ta2Al", "space_group": "P4_2/mnm", "property": "pair of antisites", "of": {"defect": "Al and Ta on each other's sites", "charge": 0}, "method": {"name": "r²SCAN supercell, relaxed in a fixed cell", "program": "dft", "known_error": "It wasn't checked against measurement; in seven tests a larger cell changed it by up to 0.34 eV, and may change it by more where the two atoms aren't neighbours or leave their sites."}, "notes": ["Two nearby atoms of unlike elements, from among Al and Ta, were exchanged in a supercell of 60 atoms that repeats every 10.4 Å, and all atoms were relaxed in the fixed cell.", "An element's sites are numbered in the order in which the structure lists them.", "The values leave out spin–orbit coupling."], "caution": "The crystal's structure or ground state is in some doubt; see the notes after the results.", "values": {"energy_to_exchange_two_nearby_atoms_eV": 1.35}, "structure": {"cell": {"a": 9.904, "c": 5.188}, "sites": [["Ta", "4f", 0.3979, 0.3979, 0], ["Ta", "8i", 0.1291, 0.4644, 0], ["Ta", "8j", 0.1814, 0.1814, 0.2518], ["Al", "2a", 0, 0, 0], ["Al", "8i", 0.0664, 0.7377, 0]], "relaxed_in": "r²SCAN", "starting_structure": "a calculated one from the Materials Project"}, "ground_state": {"method": "r²SCAN", "program": "dft", "energy_above_hull_meV_per_atom": 0, "magnetic_order": "none"}, "notes_on_the_results": {"notes": ["The cheapest pair is Al2–Ta3 (2.89 Å), whose exchange takes 1.35 eV.", "The mean distance to the atoms that were nearest to each site goes from 2.82 to 2.83 Å with Ta on Al2's site (7 Ta and 3 Al, which end at 2.68 to 2.93 Å) and from 2.75 to 2.77 Å with Al on Ta3's site (2 Ta and 3 Al, which end at 2.60 to 2.94 Å).", "A learned potential (PET-OMat) gave DFT its first guesses, and found no other low minimum by pushing the atoms around this pair, leaving aside any in which it goes back. Also relaxed: Al2–Ta3 (2.86 Å), 0.22 eV higher; Al2–Ta2 (2.78 Å), 0.23 eV higher; Al2–Ta1 (3.06 Å), 0.26 eV higher; Al2–Ta2 (2.82 Å), 0.28 eV higher; Al1–Ta1 (2.96 Å), 0.43 eV higher; Al1–Ta3 (2.86 Å), 0.49 eV higher; Al1–Ta2 (4.77 Å), 0.62 eV higher; Al1–Ta2 (4.51 Å), 0.66 eV higher. That comparison is only on the relaxation's coarser k-points.", "The remaining notes are on the crystal's structure and ground state.", "Learned potentials relaxed some other structures of this formula and put them higher, and DFT didn't calculate them, so one may still be lower."]}, "run_times": {"this_property": ["The learned potential PET-OMat, relaxations of a supercell with an antisite pair (60 atoms, 9 defect positions): 24 s on 16 vCPUs (AMD EPYC).", "r²SCAN relaxation in a fixed cell, 10 runs (60 atoms, 3×3×3 k-mesh): from 63 s to 95 s (both of those: 5 steps) on 16 vCPUs (AMD EPYC), summing to 13 min.", "r²SCAN single point, 20 runs: from 22 s (30 atoms, 320 k-points) to 3.8 min (60 atoms, 160 k-points) on 16 vCPUs (AMD EPYC), summing to 42 min.", "r²SCAN single point (30 atoms, 54 k-points): 17 s on 4 vCPUs (AMD EPYC).", "Together these used 15 vCPU-hours.", "Its runs, timed or not, include those on the perfect crystal."]}}